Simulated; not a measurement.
{"formula": "NbW4Mo5", "space_group": "P4/mmm", "property": "electric field gradients and quadrupole couplings", "method": {"name": "r²SCAN", "program": "dft", "known_error": "In our tests on 74 crystals, 83 quadrupole couplings of various elements lay typically 10% from the measured ones, and within 25% four times in five, though small ones can be far off."}, "notes": ["The gradients are for atoms at rest. Vzz is the tensor's principal value of largest size. A coupling is the size of eQVzz/h, for the isotope's tabulated quadrupole moment Q (Stone, IAEA, INDC(NDS)-0833, 2021). A site's number counts its element's sites in the structure's order.", "Spin–orbit coupling is left out, which can move the gradients at and beside W. In our tests it moved some heavy elements' by next to nothing, and Bi's in Bi₂Se₃ by over half.", "We haven't compared a gradient at W1 with measurement, so the known error doesn't cover it."], "values": {"sites": {"Nb": {"Vzz_1e21_V_per_m2": 1.38, "asymmetry": 0.0, "Vzz_axis": "along c", "isotope": "93Nb", "quadrupole_coupling_size_MHz": 10.7, "highest_NQR_line_MHz": 1.78}, "W1": {"Vzz_1e21_V_per_m2": -3.04, "asymmetry": 0.0}, "W2": {"Vzz_1e21_V_per_m2": null}, "Mo1": {"Vzz_1e21_V_per_m2": null}, "Mo2": {"Vzz_1e21_V_per_m2": 1.2, "asymmetry": 0.0, "isotope": "95Mo", "quadrupole_coupling_size_MHz": 0.64, "highest_NQR_line_MHz": 0.192}, "Mo3": {"Vzz_1e21_V_per_m2": -0.63, "asymmetry": 0.0, "isotope": "95Mo", "quadrupole_coupling_size_MHz": 0.334, "highest_NQR_line_MHz": 0.1}}}, "structure": {"cell": {"a": 3.169, "c": 15.88}, "sites": [["Nb", "1a", 0, 0, 0], ["W", "2g", 0, 0, 0.2015], ["W", "2g", 0, 0, 0.4006], ["Mo", "1d", 0.5, 0.5, 0.5], ["Mo", "2h", 0.5, 0.5, 0.1037], ["Mo", "2h", 0.5, 0.5, 0.3018]], "relaxed_in": "r²SCAN", "starting_structure": "a calculated one from the Alexandria database"}, "ground_state": {"method": "r²SCAN", "program": "dft", "energy_above_hull_meV_per_atom": 8, "magnetic_order": "none"}, "notes_on_the_results": {"notes": ["In 10²¹ V/m², Vzz comes out as +0.15 (asymmetry 0.00) at W2 and −0.41 (asymmetry 0.00) at Mo1. That isn't given as a value, since it changes much with the k-points.", "By Löwdin's projections, Nb's d orbitals hold 4.27 electrons, and dxy + dx²−y² − (dxz + dyz)/2 − dz² is +0.03, with z along the axis of Vzz. These counts move charge from anions to cations, so they compare only between sites with like neighbours, and to about 0.03 electron. A positive imbalance makes Vzz more positive, but uneven p orbitals, which aren't counted, often outweigh it.", "At W1, Mo2 and Mo3, a coarser mesh of k-points may change the gradient by up to a quarter, or by 0.04 × 10²¹ V/m² where it is small."]}, "run_times": {"this_property": ["r²SCAN single point with electric field gradients (10 atoms, 2,592 k-points): 17 s on 16 vCPUs (AMD EPYC).", "r²SCAN single point with electric field gradients (10 atoms, 1,176 k-points): 28 s on 4 vCPUs (AMD EPYC).", "r²SCAN single point (10 atoms, 576 k-points): 24 s on 4 vCPUs (AMD EPYC).", "Together these used 8.0 vCPU-minutes."]}}